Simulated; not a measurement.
{"fragment": "Ni(acac)2", "formula": "NiC10H14O4", "covered_by": "I*, 6 in the cell, or 3.9 a nm²", "abbreviations": {"acac": "acetylacetonate, C5H7O2"}, "face": "NiSi(111)", "about": "Part of a network of reactions for the thermal atomic layer deposition of NiSi on itself. The slab was cut from the crystal at rev-vdW-DF2's lattice (a = 5.156, b = 3.364, c = 5.600 Å), and is 8.2 Å thick, with its lowest 57% of atoms held and Ni and Si outermost. In rev-vdW-DF2 it had the lowest surface energy, by only 1 to 3%, of 39 endings of 9 low-index faces that aren't polar, each in its smallest cell, at chemical potentials midway between those of the film's equilibria with its two neighbouring solids. In rev-vdW-DF2's tests of this slab with Cl, CO and an adatom, a finer k-mesh than the energies' moved an energy of adsorption by up to 0.01 eV (0.8%), a wider cell (where the site was the same) by 0.009 eV (0.7%), and more held layers by 0.03 eV (2.3%), where the percentages are of those energies' mean size.", "method": "Plane-wave PAW DFT in our DFT code. rev-vdW-DF2 made the structures and vibrations, from starts that learned potentials proposed, and r²SCAN+rVV10, optB88-vdW and RPBE are single points on those structures. optB88-vdW is close kin to rev-vdW-DF2, so their agreement shows little. RPBE has no dispersion, so it binds large fragments too weakly, to the slab and to each other. A star marks what is adsorbed. Energies are electronic, with no zero-point energy unless they say so. PET-MAD ran with D3 dispersion. The slab is Ni56Si64, with its lowest 68 atoms held, in a cell of 1.54 nm² by 27.5 Å, with a dipole correction. Its k-mesh is 2×2 shifted for structures and 3×3 shifted for energies, which are extrapolated from a Gaussian smearing of 0.2 eV. Each energy had a search for lower electronic states. rev-vdW-DF2's also tested for a magnet, and the other methods have spin only where it found one. In a bond or a structure the slab's atoms are marked (s) and the layer's (l), and z is from the slab's highest atom under the layer alone. Atoms count as bonded within 1.22 times the sum of their covalent radii plus 0.1 Å, and hollows of different stacking aren't told apart. Wavenumbers are with the slab held still, so by the reduced mass the stretch of a bond to one of its atoms is too low, by up to about half where that atom is much the lighter. The layer is held still too, so the stretch of a heavy atom's bond to one of its light atoms can be several times too low. The layer's copies are spectators, and whatever the equation names is added to them. Every structure has that same count, which stay whole on the slab but are arranged anew, and its energy is taken against the layer alone, as its own search arranged it, which needn't be the lowest way. What is added can squeeze the spectators into the rest of a small cell, which can cost more than on a wide face at this coverage. Only a metal atom that is added, bare or in a complex, may bond to spectators, and not if one of its ligands is their like. Any other bond to one counts as another species, and so as another step. Whether such a layer would form, or last at a process's temperature, isn't tested here.", "the_layer_alone_in_rev-vdW-DF2": {"copies_by_their_bonds": {"I to 1 Si": 4, "I to 1 Ni and 1 Si": 2}}, "known_errors": ["Against 9 binding energies of H, O and small molecules on Ru, Rh and Ir, derived from measurements, the mean absolute error was 0.33 eV (29% of the mean size) in rev-vdW-DF2, 0.49 (43%) in r²SCAN+rVV10, 0.33 (29%) in optB88-vdW and 0.29 (25%) in RPBE. In rev-vdW-DF2, all of them were too strong. RPBE's error is mostly that of NH₃ and two alkanes, which it binds too weakly or not at all. In rev-vdW-DF2, 7 differences between them of over 0.2 eV (0.61 on average) were 25% off, and 100% had the right sign. So rev-vdW-DF2 missed our pass mark (0.2 eV and 25%, with differences under 50% off and 85% right in sign). Trends between faces are barely tested. No measured case had a halogen, a precursor or a large ligand, or was on Mo or a compound.", "In all 26 whole reactions that were checked against tabulated enthalpies (of metal halides, carbonyls and RuO₄), all four methods put the way from the gaseous precursor to the film too far uphill, by a mean 1.6 to 1.9 eV a molecule (47% to 57% of the mean size). Their spread doesn't show this error, and how it's shared among the steps is unknown.", "That check is of clean faces. Among spectators only two values were checked, water's binding among O on Ru and CO's barrier to burning among O on Rh (with 0.44 of a layer, against the measured 0.5), and the mean absolute error was 0.18 eV (20% of the mean size) in rev-vdW-DF2, 0.33 (37%) in r²SCAN+rVV10, 0.18 (21%) in optB88-vdW and 0.27 (30%) in RPBE. These are too few for a pass.", "A lower arrangement may exist. A fragment that is no step's reactant has seldom had such a start.", "Of 161 random states and tops on covered faces, a search twice as long from another seed found one lower by over 0.1 eV for 29 (18%), by 1.12 eV at most, and only a higher one for 25. It found one for 1 of the 2 that had none.", "In 14 random cases with no spin in the narrower cells, VASP's r²SCAN+rVV10 gave the saddles' heights over their two ends within 0.008 eV of this program's on average (1.0% of their mean size), and 0.04 eV at worst."], "search": "The learned potential PET-MAD relaxed 56 starts, and then 64 changes to the lowest. The starts brought the free molecule down onto the layer or into a hole in it, or took its poses from the clean face, so a lower form may lie behind a barrier. Another learned potential relaxed the lowest again. DFT relaxed 3 of the proposed structures.", "reaction": "Ni(acac)2(g) → Ni(acac)2*", "its_energy_eV": {"covered": {"rev-vdW-DF2": -2.07, "r²SCAN+rVV10": -2.34, "optB88-vdW": -2.22, "RPBE": 1.66, "range": "4.00 eV, 193% of their mean size (0.27 eV without RPBE)", "signs": "differ, but only by RPBE's"}, "clean": {"rev-vdW-DF2": -2.47, "r²SCAN+rVV10": -2.86, "optB88-vdW": -2.65, "RPBE": -0.01}}, "rise_from_the_clean_face_eV": {"rev-vdW-DF2": 0.4, "r²SCAN+rVV10": 0.52, "optB88-vdW": 0.44, "RPBE": 1.67, "range": "1.27 eV, 168% of their mean size (0.12 eV without RPBE)", "signs": "agree"}, "entrance": "PET-MAD pressed the molecule through the layer onto the slab and lifted it off in several ways, and DFT relaxed only the highest point of the lowest one or two, with the height of its centre held and springs that keep its bonds from stretching far, which can raise it. A point whose layer then moved by over 0.8 Å is passed over, so the easiest way in may be lower. It lay 5.1 Å from the slab, and at -0.27 eV against the free molecule in rev-vdW-DF2. So no clear barrier over the gas was seen, but the potential may hide one further in. The layer moved by up to 0.3 Å in that relaxation, so a point further in may lie higher.", "in_rev-vdW-DF2": {"bonded": "Ni to 2 Ni and 2 Si; C to 1 Si; O to 2 Si; O to 1 Si (×2)", "bonded_on_the_clean_face": "Ni to 1 Si; C to 1 Si; O to 1 Si (×2)", "bonds_to_the_slab_Å": {"Ni1–Si(s)": [2.31, 2.51], "Ni1–Ni(s)": [2.4, 2.44], "C6–Si(s)": [2.0], "O7–Si(s)": [1.77, 1.91], "O15–Si(s)": [1.71], "O29–Si(s)": [1.75]}, "own_bonds_Å": {"C2–C6": 1.52, "C6–O7": 1.53, "Ni1–C8": 2.08, "C6–C8": 1.5, "C8–C10": 1.4, "C10–C11": 1.5, "C10–O15": 1.34, "C16–C20": 1.51, "Ni1–O21": 1.93, "C20–O21": 1.26, "C20–C22": 1.44, "C22–C24": 1.37, "C24–C25": 1.49, "C24–O29": 1.34}, "bader_charge_e": -2.79, "bader_charges_e": {"Ni1": 0.34, "C2": 0.01, "C6": -0.19, "O7": -1.38, "C8": -0.1, "C10": 0.56, "C11": 0.04, "O15": -1.35, "C16": 0.01, "C20": 0.84, "O21": -1.12, "C22": -0.02, "C24": 0.58, "C25": 0.01, "O29": -1.36}, "work_function_eV": {"the_layer_alone": 4.93, "with_it": 4.11}, "to_the_nearest_spectators_Å": ["H5–I(l) 2.88", "H3–I(l) 3.00", "C20–I(l) 3.41"], "structure_Å": "Ni1 0.00 0.00 1.41; C2 -1.23 -3.97 2.28; H3 -1.05 -4.92 1.75; H4 -0.45 -3.90 3.07; H5 -2.22 -4.01 2.75; C6 -1.12 -2.77 1.37; O7 0.28 -2.91 0.78; C8 -1.12 -1.54 2.23; H9 -0.56 -1.72 3.16; C10 -2.14 -0.61 2.45; C11 -2.39 -0.07 3.83; H12 -3.19 -0.69 4.28; H13 -1.50 -0.14 4.47; H14 -2.75 0.96 3.80; O15 -3.11 -0.21 1.60; C16 1.69 1.33 5.08; H17 2.61 0.76 4.88; H18 1.94 2.33 5.44; H19 1.13 0.80 5.87; C20 0.85 1.38 3.83; O21 0.98 0.42 3.02; C22 -0.12 2.44 3.73; H23 -0.20 3.09 4.60; C24 -1.01 2.68 2.72; C25 -2.15 3.63 2.85; H26 -2.11 4.20 3.78; H27 -2.18 4.33 2.00; H28 -3.09 3.05 2.80; O29 -1.00 1.97 1.58; Ni(s) -0.98 -0.45 -0.78; Si(s) 0.97 -1.40 -0.16; Si(s) -0.71 1.84 -0.14; Ni(s) 1.37 0.87 -0.36; Si(s) -2.14 -2.66 -0.35; Si(s) 0.56 -4.18 -0.43; Si(s) -3.12 -0.40 -0.10; I(l) -4.95 -3.26 2.20; I(l) -3.08 -7.09 2.17; I(l) 3.23 3.35 2.39"}, "notes": ["Ni(acac)2* is bound differently on the clean face (Ni to 1 Si; C to 1 Si; O to 1 Si (×2)), so the two faces' values are of unlike states."], "run_times": ["a search for a fragment's layers with the learned potential PET-MAD (136 atoms): 3,030 s on 16 vCPUs (AMD EPYC).", "anneals by molecular dynamics, and relaxations with a learned potential, and not DFT (126 atoms): 107 s on one shared H100.", "relaxations with a learned potential, and not DFT, 2 runs (126 to 155 atoms): 1 s each on one shared H100.", "rev-vdW-DF2 relaxation of a slab in our DFT code, 7 runs (126 to 155 atoms): 106 to 969 s each on 16 vCPUs (AMD EPYC, Intel Xeon).", "rev-vdW-DF2 single point on a slab in our DFT code, with a search for lower electronic states, 6 runs (126 to 155 atoms): 160 to 1,481 s each on 16 vCPUs (AMD EPYC, Intel Xeon).", "a search for a fragment's poses with the learned potential PET-MAD (149 atoms): 3,573 s on 16 vCPUs (AMD EPYC).", "a search for a fragment's poses among spectators with the learned potential PET-MAD (155 atoms): 2,375 s on 16 vCPUs (AMD EPYC).", "r²SCAN+rVV10 single point on a slab in our DFT code, with a search for lower electronic states, 4 runs (126 to 155 atoms): 301 to 856 s each on 16 vCPUs (AMD EPYC, Intel Xeon).", "optB88-vdW single point on a slab in our DFT code, with a search for lower electronic states, 4 runs (126 to 155 atoms): 107 to 226 s each on 16 vCPUs (AMD EPYC, Intel Xeon).", "RPBE single point on a slab in our DFT code, with a search for lower electronic states, 4 runs (126 to 155 atoms): 97 to 340 s each on 16 vCPUs (AMD EPYC, Intel Xeon).", "rev-vdW-DF2 force constants of an adsorbate by finite differences in our DFT code, 5 runs (155 atoms): 1,049 to 4,281 s each on 16 vCPUs (AMD EPYC, Intel Xeon).", "rev-vdW-DF2 relaxation with a molecule's height held in our DFT code, with the learned potential PET-MAD choosing the steps, 2 runs (155 atoms): 810 to 1,937 s each on 16 vCPUs (AMD EPYC, Intel Xeon).", "a run of our DFT code that needed more memory (155 atoms): 844 s on 16 vCPUs (Intel Xeon).", "rev-vdW-DF2 single point on a slab in our DFT code, with a search for lower electronic states (155 atoms): 854 s on 32 vCPUs (Intel Xeon)."]}